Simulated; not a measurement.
{"formula": "Ba2CrNbO6", "space_group": "Fm-3m", "property": "dielectric response", "method": {"name": "r²SCAN+U (U = 1 eV on Cr) finite displacements for the vibrations and the Born charges, by forces and Berry phases, and HSE06 perturbation theory for the electronic permittivity, at 0 K, in its magnetic order and averaged over that order's domains", "program": "dft", "known_error": "In our tests of this method on magnetic insulators in which HSE06 gave a value, most of them with a U, the electronic permittivity was typically 5% from the measured one (12 crystals, whose mean errors reached 10%), and the static one typically 7% (15, many measured at room temperature, whose mean errors reached 21%)."}, "notes": ["Perturbation theory here doesn't take r²SCAN with spin, so the electronic permittivity is HSE06's, on the same structure.", "The indices and the reflectance, at normal incidence, hold well below the gap and above the vibrations, and the polarisability is by Clausius and Mossotti's relation.", "Tensors have x along a and y in the plane of a and b, and a Born tensor is that of the atom at its site's listed position, with a row for each direction of the field.", "The listed frequencies are harmonic, at Γ and transverse, with each degenerate set given once. Stability away from Γ wasn't calculated.", "The remaining notes are on the crystal's structure and ground state.", "In our tests on oxides, the gap in r²SCAN with a U missed measured ones by 0.5 eV on average, and was about as often too wide as too narrow.", "r²SCAN+U can choose the wrong magnetic order, or give one to a crystal that really has none."], "structure": {"cell": {"a": 8.06}, "sites": [["Ba", "8c", 0.25, 0.25, 0.25], ["Cr", "4a", 0, 0, 0], ["Nb", "4b", 0.5, 0.5, 0.5], ["O", "24e", 0.2515, 0, 0]], "relaxed_in": "r²SCAN+U (U = 1 eV on Cr)", "starting_structure": "a calculated one from the Alexandria database"}, "values": {"static_permittivity": 24.7, "electronic_permittivity": 4.96, "ionic_permittivity": 19.7, "refractive_index": 2.23, "principal_refractive_indices": [2.228, 2.228, 2.228], "birefringence": 0.0, "reflectance_below_the_gap": 0.145, "electronic_polarisability_Å3_per_formula_unit": 17.8, "static_permittivity_tensor": [[24.7, 0, 0], [0, 24.7, 0], [0, 0, 24.7]], "electronic_permittivity_tensor": [[4.96, 0, 0], [0, 4.96, 0], [0, 0, 4.96]], "born_charges_e": [{"site": "Ba", "mean": 2.79}, {"site": "Cr", "mean": 4.13}, {"site": "Nb", "mean": 7.4}, {"site": "O", "mean": -2.85, "tensor": [[-4.84, 0, 0], [0, -1.86, 0], [0, 0, -1.86]]}], "infrared_active_frequencies_cm-1": [160, 303, 339, 497], "permittivity_that_each_adds": [3.43, 14.7, 0.09, 1.47], "other_optical_frequencies_cm-1": [130, 177, 309, 420, 534, 768], "highest_polar_longitudinal_frequency_cm-1": 706}, "ground_state": {"method": "r²SCAN+U", "program": "dft", "energy_above_hull_meV_per_atom": 0, "magnetic_order": "antiferromagnetic"}, "notes_on_the_results": {"notes": ["Of the 19.7 that the ions add to the mean permittivity, 14.7 comes from the vibration at 303 cm⁻¹ (kinetic energy 60% O, 26% Nb and 14% Cr) and 3.43 from that at 160 cm⁻¹ (47% Ba, 21% O, 20% Nb and 12% Cr). The polar vibrations' mean frequency, weighted by what each adds and taken over inverse squares, is 256 cm⁻¹.", "The lowest optical vibration's kinetic energy is 100% Ba, and the highest one's 100% O.", "The structure's symmetry forbids piezoelectricity.", "For comparison, the crystal was relaxed again and calculated wholly in PBEsol, with a U of 2.8 eV on Cr. Its volume there is 2.1% smaller. Its gap on the k-mesh is then 2.04 eV. That gives a mean electronic permittivity of 6.03 and a static one of 24.1, with the lowest vibration at 126 cm⁻¹. That relaxation, and any run in PBEsol with phonons or Berry phases, count in this record's times, but not in its values."]}, "run_times": {"this_property": ["r²SCAN+U finite-difference Γ-point phonons with their ground state (20 atoms, 64 k-points, spin-polarised): 2.8 min on 16 vCPUs (Intel Xeon).", "r²SCAN+U single point with Berry-phase polarisation, 5 runs (20 atoms, 100 k-points, spin-polarised): 25 to 69 s each on 4 vCPUs (Intel Xeon), summing to 4.3 min.", "r²SCAN+U single point with Berry-phase polarisation, 8 runs (20 atoms, 100 k-points, spin-polarised): 12 to 48 s each on 16 vCPUs, summing to 4.2 min.", "HSE06 single point (20 atoms, 3×3×3 k-mesh, spin-polarised): 34 s on 16 vCPUs (Intel Xeon).", "HSE06 DFPT permittivity and Born charges with their ground state (20 atoms, 3×3×3 k-mesh, further k-points of its own for the field's response, spin-polarised): 4.3 min on 32 vCPUs (Intel Xeon).", "PBEsol+U single point, 2 runs (20 atoms, spin-polarised): 12 s (36 k-points) and 40 s (150 k-points) on 4 vCPUs (Intel Xeon).", "PBEsol+U relaxation (20 atoms, 36 k-points, spin-polarised, 5 steps): 26 s on 4 vCPUs (Intel Xeon).", "PBEsol+U single point with band energies (20 atoms, 150 k-points, bands at 45 k-points, spin-polarised): 16 s on 16 vCPUs (Intel Xeon).", "PBEsol+U single point with band energies (20 atoms, 150 k-points, bands at 13 k-points, spin-polarised): 46 s on 4 vCPUs (Intel Xeon).", "PBEsol+U DFPT Γ-point phonons, permittivity and Born charges with their ground state (20 atoms, 64 k-points, further k-points of its own for the field's response, spin-polarised): 3.6 min on 16 vCPUs (Intel Xeon).", "Together these used 5.8 vCPU-hours."]}}